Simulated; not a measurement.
{"formula": "Ca3Cu2Ge2P4", "space_group": "P-3m1", "property": "band gap", "method": {"name": "HSE06, without phonons or spin–orbit coupling", "program": "dft", "known_error": "In our tests HSE06 closed several narrow gaps, of up to 0.3 eV, and an optical one of 0.75 eV. A zero can also be false where the real crystal has a lower symmetry."}, "values": {"band_gap_eV": 0.0}, "structure": {"cell": {"a": 3.91, "c": 16.869}, "sites": [["Ca", "1a", 0, 0, 0], ["Ca", "2c", 0, 0, 0.236], ["Cu", "2d", "1/3", "2/3", 0.1189], ["Ge", "2d", "1/3", "2/3", 0.5839], ["P", "2d", "1/3", "2/3", 0.3454], ["P", "2d", "1/3", "2/3", 0.8822]], "relaxed_in": "r²SCAN+rVV10", "starting_structure": "a calculated one from the Open Quantum Materials Database"}, "ground_state": {"method": "r²SCAN+rVV10", "program": "dft", "energy_above_hull_meV_per_atom": 90, "band_gap_eV": 0.0, "magnetic_order": "none"}, "notes_on_the_results": {"notes": ["The bands touch, cross or nearly do, so any gap is under 0.05 eV.", "The band edges aren't followed once the gap has closed, so how far the bands overlap or have crossed is unknown."]}, "run_times": {"this_property": ["HSE06 single point with band energies (11 atoms, 98 k-points, bands at 4 k-points): 33 s on 16 vCPUs (AMD EPYC)."]}}